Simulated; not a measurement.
{"formula": "NaNiZr2F11", "space_group": "C2/m", "property": "orbital make-up of the electronic states", "method": {"name": "r²SCAN+U (U = 2.4 eV on Ni), with Löwdin's projections of the states", "program": "our DFT code", "known_error": "In our tests on eleven compounds of Cr to Ni, VASP's U, which acts on other orbitals than our DFT code's, gave the d states 1 to 9 points more of the valence edge, in one made the lowest empty state another band's, and moved the d states' centre up by up to 0.4 eV and the anion's p down by up to 0.6 in the five where those were compared, while another choice of orbitals often changes a share by 10 to 60% of itself."}, "notes": ["Our DFT code projects the states on free atoms' orbitals, made orthogonal by Löwdin's method, and our own script averages over energy, so counts and shares are approximate.", "A shell's centre is the mean energy of the middle 80% of its filled states, over all its element's atoms, and its marks are the means around their 10% and 90% points. Its count includes its share of the bonds, so a formally empty shell has one too.", "What a shell has below the lowest energy that is counted, as in the 2s bands of N, O and F, is left out, so its count can be short.", "Energies are from the valence-band top, and states are counted down to −12 eV. A shell may have gaps between its marks, so its centre is a mean and needn't be a level. Weight in a distant band can pull a mark far out, and the centre too.", "The U lowers the filled states of the shell that it acts on and raises the empty ones, so these figures depend on its size.", "The shares of the highest filled and the lowest empty state are means over any states that are degenerate with them. Those within 0.3 eV can differ, since a flatter band nearby can outweigh that state.", "The rest of the states lies in shells that aren't named, such as most elements' outer s, or in no orbital, as between the atoms. Most metals' empty p shells aren't projected on, so their neighbours' counts and shares take in part of that weight.", "The remaining notes are on the crystal's structure and ground state.", "In our tests on five chlorides and bromides, the gap in r²SCAN with a U was up to 1.5 eV too narrow. We have tested no fluoride, whose gap may be several eV too narrow.", "r²SCAN+U can choose the wrong magnetic order, or give one to a crystal that really has none."], "values": {"filled_shells": {"Ni 3d": {"electrons_per_atom": 8.1, "centre_eV": -1.29, "lower_mark_eV": -4.2, "upper_mark_eV": -0.1}, "Zr 4d": {"electrons_per_atom": 1.5, "centre_eV": -3.81, "lower_mark_eV": -5.0, "upper_mark_eV": -2.2}, "F 2p": {"electrons_per_atom": 5.6, "centre_eV": -2.65, "lower_mark_eV": -4.5, "upper_mark_eV": -1.4}}, "shares_within_0.3_eV_of_the_valence_band_top_percent": {"Ni 3d": 80, "F 2p": 19, "Zr 4d": 1}, "shares_within_0.3_eV_of_the_conduction_band_bottom_percent": {"Ni 3d": 86, "F 2p": 6, "Zr 4d": 5, "the rest": 2}, "shares_of_the_highest_filled_state_percent": {"Ni 3d": 78, "F 2p": 22}, "shares_of_the_lowest_empty_state_percent": {"Ni 3d": 87, "F 2p": 6, "Zr 4d": 4, "the rest": 2}}, "structure": {"cell": {"a": 9.087, "b": 6.686, "c": 7.756, "beta": 116.34}, "sites": [["Na", "2a", 0, 0, 0], ["Ni", "2c", 0, 0, 0.5], ["Zr", "4i", 0.4926, 0, 0.7631], ["F", "2d", 0, 0.5, 0.5], ["F", "4g", 0, 0.3271, 0], ["F", "4i", 0.2443, 0, 0.6497], ["F", "4i", 0.2677, 0, 0.1076], ["F", "8j", 0.0174, 0.203, 0.3145]], "relaxed_in": "r²SCAN+U (U = 2.4 eV on Ni)", "starting_structure": "a measured one from the Crystallography Open Database"}, "ground_state": {"method": "r²SCAN+U", "program": "our DFT code", "energy_above_hull_meV_per_atom": 8, "magnetic_order": "antiferromagnetic"}, "run_times": {"this_property": ["Our DFT code, r²SCAN+U single point with density of states (30 atoms, 60 k-points, 528-point k-mesh for the density of states, spin-polarised): 3.9 min on 16 vCPUs (AMD EPYC)."]}}